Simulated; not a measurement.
{"formula": "Mg2Pd5GeSi2", "space_group": "P4/mbm", "property": "Bader charges", "method": {"name": "r²SCAN, with Bader's analysis of the density", "program": "our DFT code", "known_error": "In our tests on over 100 crystals, our DFT code's and VASP's mean charges of an element differed by 0.01 e in the median, and by about 0.3 e at most, in perchlorates, where our DFT code's match a calculation with all the electrons."}, "notes": ["Sites are numbered by element in the order of the structure's list, and are given only where an element's atoms differ by 0.05 e or more.", "A Bader charge is not an oxidation state: in a salt it's usually smaller, and in an alloy it also counts how the atoms share the space.", "Our own script averages the atoms' charges, and gives any maximum of the density on a bond between two like atoms of a non-metal or metalloid to those atoms.", "Electrons between the atoms, as in an electride, count as an atom's unless the density has a maximum there."], "structure": {"cell": {"a": 9.632, "c": 3.38}, "sites": [["Mg", "4g", 0.1701, 0.6701, 0], ["Pd", "2c", 0, 0.5, 0.5], ["Pd", "8j", 0.0745, 0.2021, 0.5], ["Ge", "2a", 0, 0, 0], ["Si", "4g", 0.3708, 0.8708, 0]], "relaxed_in": "r²SCAN", "starting_structure": "a calculated one from the Alexandria database"}, "values": {"mean_charges_e": {"Mg": 1.64, "Pd": -0.86, "Ge": 0.14, "Si": 0.44}, "charges_of_unlike_sites_e": {"Pd1": -1.13, "Pd2": -0.79}, "mean_basin_volumes_Å3": {"Mg": 6.1, "Pd": 20.5, "Ge": 16.1, "Si": 13.0}}, "ground_state": {"method": "r²SCAN", "program": "our DFT code", "energy_above_hull_meV_per_atom": 98, "magnetic_order": "none"}, "run_times": {"this_property": ["Our DFT code, r²SCAN single point with Bader charges (20 atoms, 288 k-points): 14 s on 16 vCPUs (AMD EPYC)."]}}